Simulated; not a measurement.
{"formula": "Ti3NbC2As2", "space_group": "P3m1", "property": "optical response and colour of a metal", "method": {"name": "r²SCAN", "program": "dft", "known_error": "In our tests on 21 metals, its reflectance near 633 nm missed the measured one by 4 percentage points in the median, but by 19 to 28 in copper, TiN and AuAl₂, and in an earlier test by 38 in VN."}, "notes": ["The spectrum is that of independent particles, without local fields or spin–orbit coupling. The free electrons' damping isn't calculated, but taken as 0.1 eV. The transitions between bands are smeared by 0.1 eV, and their lifetimes, which would smooth peaks and dips, are left out.", "A reflectance is a flat surface's at normal incidence, and the colour is that of its mirror reflection in daylight. They and ε are means over polarisations. The film is free-standing and has that mean ε, and the sunlight is AM1.5G. The sphere is far smaller than the wavelength, and a value for a range is a mean over photon energy.", "The lowest plasmon is taken as the first energy at which ε₁ rises through zero with an ε₂ under 2, or under 5 if that zero is sharp. The strongest peak of energy loss can lie far higher. Over 8 eV ε₁ often grazes zero, so the plasmon can be many eV wide, and another zero could have counted. Its energy hasn't been tested against measurement."], "structure": {"cell": {"a": 3.245, "c": 11.867}, "sites": [["Ti", "1a", 0, 0, 0], ["Ti", "1a", 0, 0, 0.3052], ["Ti", "1b", "1/3", "2/3", 0.4958], ["Nb", "1b", "1/3", "2/3", 0.8064], ["C", "1c", "2/3", "1/3", 0.4003], ["C", "1c", "2/3", "1/3", 0.9079], ["As", "1a", 0, 0, 0.6486], ["As", "1b", "1/3", "2/3", 0.153]], "relaxed_in": "r²SCAN", "starting_structure": "a calculated one from the Open Quantum Materials Database"}, "values": {"unscreened_plasma_energy_of_free_electrons_eV": 3.07, "polarisation_of_plasmon_and_onset": "none, as they are those of the mean ε", "lowest_plasmon_eV": 20.86, "interband_onset_eV": null, "reflectance_percent": {"450 nm": 46, "550 nm": 46, "633 nm": 48, "650 nm": 49}, "permittivity_at_633_nm": {"ε1": 3.4, "ε2": 18}, "interband_ε2": {"0.5 eV": 60, "0.75 eV": 37, "1 eV": 30, "1.25 eV": 28, "1.5 eV": 25, "2 eV": 17, "3 eV": 15, "5 eV": 11}, "colour_CIELAB": {"L*": 74, "a*": 0, "b*": 0, "C*": 1}, "sunlight_absorbed_by_an_opaque_piece_percent": 47, "daylight_through_a_10_nm_film_percent": 26, "width_of_hyperbolic_range_eV": 0.0, "absorption_of_a_small_sphere_in_water_um2_per_um3": {"400 to 700 nm": 13, "700 to 1350 nm": 5.4}, "mean_interband_ε2_from_800_to_2500_nm": 33}, "ground_state": {"method": "r²SCAN", "program": "dft", "energy_above_hull_meV_per_atom": 11, "magnetic_order": "none"}, "notes_on_the_results": {"notes": ["The free electrons' plasma energy is 3.07 eV (3.1 across c and 3.0 along c). The mean ε₁ first rises through zero at 0.81 eV, but with an ε₂ of 37 that is too damped to count as a plasmon. The lowest zero that is sharp, or has little loss, is the plasmon at 20.86 eV.", "The mean ε₂ of the transitions between bands is already over 1 at 0.3 eV, the lowest energy that is looked at, so no onset is given. A clear window, in which it stays under 1 just above the plasmon, is looked for only where the plasmon lies under 5 eV.", "At 633 nm, by axis, ε is 5.3 + 15i across c and −0.18 + 23i along c. Depending on the polarisation, it reflects 44% across c and 56% along c, a contrast of 12 points.", "The absorption of a small sphere of it in water has no strong, clear peak between 0.5 and 5 eV, but rises to 42 μm² per μm³ by 5 eV. The sphere's plasmon needs ε₁ near −3.5 and a small ε₂.", "From 3.96 eV to 5.25 eV, ε₁ is negative for one polarisation and positive for another, and that is the widest of several such stretches. But to count as hyperbolic it has to be larger in size than ε₂ in both, and no such range is 0.05 eV wide. Within that stretch it comes nearest at 5.17 eV, where ε is −1.2 + 10i across c and 1.7 + 15i along c."]}, "run_times": {"this_property": ["r²SCAN single point with independent-particle optics (8 atoms, 676 k-points, 99 bands, k·p interpolation between the k-points): 63 s on 4 vCPUs (AMD EPYC)."]}}